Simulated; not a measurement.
{"formula": "Na4GeSe4·14H2O", "space_group": "C2", "property": "refractive index and optical absorption", "method": {"name": "r²SCAN+rVV10 by independent particles, moved to HSE06's gap, without excitons, local fields, phonons or spin–orbit coupling", "program": "dft", "known_error": "In our tests on 54 crystals with direct gaps over 1.2 eV, it missed the refractive index measured below the gap by 3% on average, while Abbe numbers were about a quarter too high, and absorption near the edge was often only half the measured."}, "notes": ["Local fields would lower the index and the absorption most for light polarised perpendicular to its layers. In our tests on four layered semiconductors, that index less the one within the layers was 0.2 to 0.6 too high, so a large birefringence may be half the real one, and a small one many times too small or of the wrong sign.", "The onsets share the error of HSE06's gap. In our tests on 150 semiconductors to which it gave 1 to 4 eV, HSE06 missed the measured gap by 0.3 eV on average, and was up to about 1 eV too narrow in ionic ones.", "The remaining notes are on the crystal's structure and ground state.", "The gap in r²SCAN+rVV10 is typically 20 to 30% too narrow, by our tests."], "caution": "Some of these results are doubtful; see the notes after them.", "structure": {"cell": {"a": 12.746, "b": 10.877, "c": 8.041, "beta": 107.72}, "sites": [["Na", "4c", 0.1445, 0, 0.5897], ["Na", "4c", 0.166, 0.7046, 0.3214], ["Ge", "2a", 0, 0.2848, 0], ["O", "4c", 0.0072, 0.9771, 0.3068], ["O", "4c", 0.0298, 0.7165, 0.8161], ["O", "4c", 0.141, 0.2142, 0.5533], ["O", "4c", 0.1416, 0.7853, 0.5787], ["O", "4c", 0.171, 0.849, 0.093], ["O", "4c", 0.187, 0.5084, 0.4781], ["O", "4c", 0.2227, 0.563, 0.1416], ["H", "4c", 0.0102, 0.8958, 0.2602], ["H", "4c", 0.0386, 0.0326, 0.2378], ["H", "4c", 0.0404, 0.6271, 0.8296], ["H", "4c", 0.0823, 0.753, 0.9201], ["H", "4c", 0.091, 0.7561, 0.6401], ["H", "4c", 0.1033, 0.2701, 0.6119], ["H", "4c", 0.1139, 0.2338, 0.4296], ["H", "4c", 0.1213, 0.4666, 0.4026], ["H", "4c", 0.1514, 0.9364, 0.0845], ["H", "4c", 0.1692, 0.5102, 0.06], ["H", "4c", 0.1805, 0.5014, 0.5943], ["H", "4c", 0.213, 0.759, 0.6594], ["H", "4c", 0.2347, 0.0978, 0.9306], ["H", "4c", 0.2481, 0.8494, 0.095], ["Se", "4c", 0.0484, 0.4107, 0.7946], ["Se", "4c", 0.1504, 0.1592, 0.1377]], "relaxed_in": "r²SCAN+rVV10", "starting_structure": "a calculated one from the Materials Project"}, "values": {"refractive_index_at_long_wavelengths": 1.76, "electronic_permittivity": 3.1, "refractive_index_at_589_nm": 1.81, "refractive_index_at_589_nm_by_polarisation": {"at 30° from c": 1.8, "at 13° from a": 1.82, "along b": 1.82}, "birefringence_at_long_wavelengths": 0.017, "birefringence_at_589_nm": 0.018, "abbe_number": 20, "onset_of_direct_absorption_at_1_per_μm_eV": 3.72, "onset_above_band_gap_eV": 0.29, "onset_of_direct_absorption_at_10_per_μm_eV": 3.98, "direct_absorption_at_589_nm_per_μm": 0, "efficiency_of_an_ideal_solar_cell_0.5_μm_thick_by_direct_absorption_percent": 0.6}, "ground_state": {"method": "r²SCAN+rVV10", "program": "dft", "energy_above_hull_meV_per_atom": 0, "magnetic_order": "none"}, "notes_on_the_results": {"notes": ["Every transition is moved up by 0.70 eV, which makes the least direct gap 3.46 eV, as in HSE06. The band gap in HSE06 is 3.43 eV, and without phonons nothing is absorbed between the two.", "The transition across r²SCAN+rVV10's least direct gap, at Γ, is weak: its Kane energy 2|p|²/m is 0.02 eV, as a mean over polarisations. That is summed over the 2 transitions within about 0.03 eV of the lowest. The first transition at that point whose mean Kane energy is 1 eV or more lies 0.33 eV higher.", "Some polarisation reaches 1 per μm at 3.63 eV, and at 3.84 eV all of them do, a spread of 0.21 eV. The first polarisation lies at 52° from c and the last along b, 90° apart.", "Up to 10 eV, the mean ε₂, smoothed, has peaks of 1.4 at 4.2 eV, 4.7 at 6.4 eV, 3.5 at 7.2 eV and 4.2 at 7.9 eV.", "Spin–orbit coupling, which is left out, narrows the band gap by 0.05 eV, and may move the onsets by as much."]}, "run_times": {"this_property": ["HSE06 single point with band energies (51 atoms, 18 k-points, bands at 4 k-points): 1.9 min on 16 vCPUs (AMD EPYC).", "r²SCAN+rVV10 single point with independent-particle optics, 2 runs (51 atoms, 40 k-points): 39 s (1 k-point for the optics, 73 empty bands) and 11 min (127 empty bands) on 16 vCPUs (AMD EPYC).", "Together these used 3.5 vCPU-hours."]}}